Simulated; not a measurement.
{"formula": "CsLiBaP2O7", "space_group": "P2_1/c", "property": "elastic stiffness", "method": {"name": "r²SCAN, from the stresses under strains of about 1% with the atoms relaxed, at 0 K", "program": "dft", "known_error": "In our tests of r²SCAN on semiconductors and insulators without moments, the bulk modulus was typically 6% from the measured one (167 crystals), and the shear modulus 4%, mostly too high (57)."}, "notes": ["The constants are the independent ones, in Voigt's notation, with x along a and y in the plane of a and b.", "The first three moduli are a polycrystal's, as Hill's means of Reuss's and Voigt's bounds, and they give the sound speeds and the Debye temperature. The hydrostatic bulk modulus is a single crystal's, in the limit of zero pressure. The minimum conductivity is Cahill's estimate of what vibrations alone would carry in the same solid fully disordered, at high temperature, and isn't the crystal's.", "An elastically stable crystal can still have unstable vibrations.", "The remaining notes are on the crystal's structure and ground state.", "The gap in r²SCAN is typically 20 to 30% too narrow, by our tests."], "values": {"bulk_modulus_GPa": 36.8, "shear_modulus_GPa": 19.3, "young_modulus_GPa": 49.3, "poisson_ratio": 0.28, "elastically_stable": true, "elastic_constants_GPa": {"C11": 74.8, "C12": 17.3, "C13": 19.9, "C22": 58.3, "C23": 29.3, "C33": 67.6, "C44": 25.2, "C55": 18.9, "C66": 12.3, "C15": -0.9, "C25": 3.2, "C35": 3.4, "C46": -1.3}, "density_g_per_cm3": 3.76, "hydrostatic_bulk_modulus_GPa": 36.6, "bulk_modulus_bounds_GPa": [36.6, 37.1], "shear_modulus_bounds_GPa": [18.4, 20.2], "universal_anisotropy_index": 0.5, "bulk_over_shear_modulus": 1.91, "young_moduli_along_x_y_z_GPa": [67.0, 44.3, 50.8], "linear_compressibilities_along_x_y_z_per_TPa": [8.79, 10.9, 7.64], "longitudinal_sound_speed_km_per_s": 4.08, "transverse_sound_speed_km_per_s": 2.27, "mean_sound_speed_km_per_s": 2.52, "debye_temperature_K": 295, "minimum_lattice_thermal_conductivity_W_per_m_K": 0.74}, "structure": {"cell": {"a": 7.106, "b": 10.838, "c": 10.732, "beta": 105.66}, "sites": [["Cs", "4e", 0.2467, 0.1727, 0.0042], ["Li", "4e", 0.3362, 0.7413, 0.6414], ["Ba", "4e", 0.195, 0.5577, 0.8781], ["P", "4e", 0.1632, 0.6351, 0.3374], ["P", "4e", 0.3774, 0.0155, 0.6974], ["O", "4e", 0.004, 0.0494, 0.1617], ["O", "4e", 0.1234, 0.7212, 0.221], ["O", "4e", 0.1803, 0.0576, 0.612], ["O", "4e", 0.2428, 0.705, 0.4632], ["O", "4e", 0.346, 0.5451, 0.3287], ["O", "4e", 0.4647, 0.586, 0.1304], ["O", "4e", 0.4804, 0.6204, 0.7565]], "relaxed_in": "r²SCAN", "starting_structure": "a measured one from the Crystallography Open Database"}, "ground_state": {"method": "r²SCAN", "program": "dft", "energy_above_hull_meV_per_atom": 0, "magnetic_order": "none"}, "run_times": {"this_property": ["r²SCAN relaxation in a fixed cell for the elastic constants, 9 runs (48 atoms, 24 k-points): from 47 s to 1.9 min (both of those: 7 steps) on 16 vCPUs (Intel Xeon), summing to 11 min."]}}